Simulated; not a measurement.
{"formula": "Ca2CrNbO6", "space_group": "I4/m", "property": "altermagnetism and spin splitting", "method": {"name": "r²SCAN+U (U = 1 eV on Cr)", "program": "dft", "known_error": "Its classing of a given order agreed with a second analysis for all 137 antiferromagnets in our tests, so it is as sure as the calculated order and structure."}, "notes": ["The remaining notes are on the crystal's structure and ground state.", "In our tests on oxides, the gap in r²SCAN with a U missed measured ones by 0.5 eV on average, and was about as often too wide as too narrow.", "r²SCAN+U can choose the wrong magnetic order, or give one to a crystal that really has none."], "values": {"is_altermagnet": false, "largest_spin_moment_within_a_sphere_μB": 2.35}, "structure": {"cell": {"a": 5.422, "c": 7.849}, "sites": [["Ca", "4d", 0, 0.5, 0.25], ["Cr", "2a", 0, 0, 0], ["Nb", "2b", 0, 0, 0.5], ["O", "4e", 0, 0, 0.2493], ["O", "8h", 0.1882, 0.3115, 0]], "relaxed_in": "r²SCAN+U (U = 1 eV on Cr)", "starting_structure": "a calculated one from the Open Quantum Materials Database"}, "ground_state": {"method": "r²SCAN+U", "program": "dft", "energy_above_hull_meV_per_atom": 27, "magnetic_order": "antiferromagnetic"}, "notes_on_the_results": {"notes": ["In the calculated order, spins are parallel out to 5.42 Å, and opposed in all of the Cr–Cr pairs at 5.49 Å and in none at 7.67 Å. The real crystal's pattern can be another.", "It isn't an altermagnet, since a translation takes one spin's atoms to the other's, which makes the two spins' bands the same at every k-point. None of the orders that were searched is one.", "The remaining notes are on the crystal's structure and ground state.", "The crystal lies 27 meV per atom above another structure of this formula, one from our own calculations in space group P2_1/c."]}}